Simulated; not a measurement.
{"formula": "K2Li2CeS4", "space_group": "C2/m", "property": "relaxed structure and formation energy", "method": {"name": "r²SCAN", "program": "dft", "known_error": "On compounds other than oxides and halides in our tests, it missed measured formation enthalpies by 0.06 eV per atom and volumes by 1.6% on average. Its competing phases and elements may have used any of our builds. Put on one zero, their energies agreed within 0.13 meV per atom in nine of ten, but about one magnetic run in fifty ended in another state."}, "notes": ["A learned potential took the relaxation's first steps, and DFT finished it. No distortion of lower symmetry was looked for, except any that an order of spins or orbitals brings, so the crystal may be unstable against one.", "The hull is built from a list of measured and predicted phases of these elements, in the same method. Most of those were relaxed by a learned potential and then loosely by DFT, which in a few left the potential's cell as it was.", "A label such as S1 counts that element's sites, in the structure's order.", "The formation energy is relative to bcc K, bcc Li, fcc Ce and orthorhombic S₈.", "Our list of phases has no other structure of this formula, so none was compared.", "r²SCAN leaves the 4f electron of trivalent Ce at the Fermi level, which can make an insulator a metal. A partly filled 4f shell has several states in r²SCAN, and a calculation can end in one that is up to 0.1 eV per atom above the lowest.", "The gap in r²SCAN is typically 20 to 30% too narrow, by our tests."], "caution": "Some of these results are doubtful; see the notes after them.", "values": {"formation_energy_eV_per_atom": -1.73, "energy_above_hull_meV_per_atom": 7, "cohesive_energy_eV_per_atom": 4.02, "band_gap_eV": 1.33, "gap_is_direct": true, "least_direct_gap_eV": 1.33, "density_g_per_cm3": 2.82, "volume_Å3_per_atom": 23.56, "magnetic_order": "none", "dimensions_of_bonding": 3, "is_polar": false, "nearest_neighbours_Å": {"Li–S": 2.42, "Ce–S": 2.73, "K–S": 3.28}, "neighbours": {"K": "7 S at 3.28 to 3.42 Å", "Li": "4 S (2 at 2.42, 1 at 2.43 and 1 at 2.47 Å) [LiS₄ tetrahedron, angles 104 to 116°]", "Ce": "6 S (2 at 2.73 and 4 at 2.76 Å) [CeS₆ octahedron, angles 84 to 96°]", "S1": "3 Li (2 at 2.42 and 1 at 2.47 Å), 1 Ce at 2.73 Å and 3 K (2 at 3.28 and 1 at 3.33 Å)", "S2": "1 Li at 2.43 Å, 2 Ce at 2.76 Å and 4 K (2 at 3.41 and 2 at 3.42 Å)"}, "shortest_distances_of_other_pairs_Å": {"Li–Li": 2.83, "Li–Ce": 3.42, "K–Li": 3.46, "K–K": 3.87, "K–Ce": 3.97}, "lowest_mixture_of_other_formulas": [{"formula": "K2CeS3", "space_group": "C2/m", "share_of_atoms": 0.667, "formation_energy_eV_per_atom": -1.85, "structure_is_from": "Alexandria"}, {"formula": "Li2S", "space_group": "Fm-3m", "share_of_atoms": 0.333, "formation_energy_eV_per_atom": -1.511, "structure_is_from": "the Materials Project"}], "energy_above_that_mixture_meV_per_atom": 7}, "structure": {"cell": {"a": 14.785, "b": 4.111, "c": 7.446, "beta": 110.44}, "sites": [["K", "4i", 0.1384, 0, 0.5623], ["Li", "4i", 0.3173, 0, 0.01], ["Ce", "2a", 0, 0, 0], ["S", "4i", 0.1963, 0, 0.1691], ["S", "4i", 0.4826, 0, 0.2323]], "relaxed_in": "r²SCAN", "before_relaxation": {"source": "a calculated one from the Alexandria database", "space_group": "C2/m", "cell": {"a": 14.873, "b": 4.137, "c": 7.484, "beta": 110.34}, "sites": [["K", "4i", 0.1391, 0, 0.5639], ["Li", "4i", 0.3181, 0, 0.0105], ["Ce", "2a", 0, 0, 0], ["S", "4i", 0.1957, 0, 0.1672], ["S", "4i", 0.4835, 0, 0.231]]}}, "notes_on_the_results": {"notes": ["Through its 4 S, Li shares edges with 2 Li and 2 Ce, and corners with 2 Li (Li–S–Li 116°) and 1 Ce. Through its 6 S, Ce shares edges with 4 Li and 2 Ce, and corners with 2 Li. That count leaves out K.", "The relaxed crystal is itself among the listed phases, one from Alexandria.", "No moments survive from a start with parallel spins.", "The band gap is direct, at the zone-boundary point k = (1, 0, 0). The conduction bands are as low at Γ, to within 0.01 eV. Here k is in the reciprocal axes of the conventional cell.", "Its Ce comes out tetravalent, with no moment, which is doubtful in a compound without N, O, F or Cl: in our tests Ce was trivalent in all 30 such compounds that had a gap and a measured structure, though most of their formulas ask for that. So the real crystal, if it exists, may have moments on Ce, and then a narrower gap or none, whatever the method's usual error."]}, "run_times": {"relaxation_and_ground_state": ["The learned potential PET-MAD, first guess at the structure, which DFT may not use (9 atoms): 14 s on 4 vCPUs (AMD EPYC).", "r²SCAN single point, 2 runs (9 atoms): 16 s (48 k-points, spin-polarised) and 24 s (200 k-points) on 4 vCPUs (Intel Xeon).", "r²SCAN relaxation (9 atoms, 48 k-points, 5 steps): 13 s on 4 vCPUs (Intel Xeon).", "r²SCAN single point with band energies, 2 runs (9 atoms, 48 k-points): 8 s (bands at 10 k-points) and 20 s (bands at 86 k-points) on 4 vCPUs (Intel Xeon).", "Together these used 6.3 vCPU-minutes."]}}